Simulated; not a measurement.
{"formula": "LaGaO3", "space_group": "Pnma", "property": "point defect", "of": {"defect": "interstitial H"}, "method": {"name": "HSE06 supercell at one k-point, with the atoms held where r²SCAN left them after a search in PBEsol, and corrected for its size", "program": "VASP 6.6.1, with our DFT code for the band gap and the permittivities, and pydefect 0.10.1 for the correction", "known_error": "Hydrogen's levels were 0.09 eV from measured ones on average in eight semiconductors, though in wide gaps it came out deep where a shallow state is also seen."}, "notes": ["Charges from +1 to −1 were calculated, in a supercell of 80 atoms whose images lie 11.0 Å apart. There, at one mean-value k-point, away from Γ, VASP relaxed twelve defect structures with PBEsol, and then, with r²SCAN, the best at each charge that the defect held. A relaxation stops, often at its first step in the second functional, once it is predicted to gain under 4 meV more in the first or 8 meV in the second, and that gain is counted. One that runs out of steps may have up to 50 meV left. The size correction (after Kumagai and Oba) uses a static permittivity of 25 to 31 by axis.", "Only its likeliest places were calculated, so a lower one may have been missed. Only the nearest neighbours are listed, so longer bonds may be left out.", "The remaining notes are on the crystal's structure and ground state.", "The gap in r²SCAN is typically 20 to 30% too narrow, by our tests."], "caution": "Some of these results are doubtful; see the notes after them.", "structure": {"cell": {"a": 5.501, "b": 7.782, "c": 5.523}, "sites": [["La", "4c", 0.0203, 0.25, 0.4947], ["Ga", "4a", 0, 0, 0], ["O", "4c", -0.0086, 0.25, 0.9307], ["O", "8d", 0.2262, 0.5371, 0.7267]], "relaxed_in": "r²SCAN", "starting_structure": "a measured one from the Crystallography Open Database"}, "values": {"host_band_gap_eV": 5.42, "stable_charges": [1, -1], "transition_levels": [{"charges": "+1/-1", "above_valence_band_eV": 4.24, "below_conduction_band_eV": 1.18}]}, "ground_state": {"method": "r²SCAN", "program": "our DFT code", "energy_above_hull_meV_per_atom": 0, "magnetic_order": "none"}, "notes_on_the_results": {"notes": ["VASP then ran HSE06 on four of the defect's structures and on the perfect cell, with the atoms held. Those are the states that were stable in r²SCAN or might become so, and the hybrid hasn't tested any other charge. The valence-band top is the perfect cell's highest level, moved by r²SCAN's step from its k-point to the true top, and the gap of 5.4 eV is HSE06's by our DFT code.", "As the Fermi level rises through the gap, the defect's charge goes from +1 to −1. (+1/−1) lies 4.24 eV above the valence-band top and 1.18 eV below the conduction-band bottom. It takes more than one electron at once (negative U), and there the charge 0 lies 1.03 eV higher.", "Counting from the valence-band top, the study from r²SCAN's energies, in the same gap, has (+1/−1) at 4.16 eV.", "At a charge of +1, it has 1 O at 0.97 Å. At a charge of −1, it has 1 Ga at 1.87 Å, 2 O at 2.08 Å and 2 La at 2.15 Å.", "HSE06 often makes so wide a gap too narrow, by a few tenths of an eV or, in the widest, by over 2 eV, so levels may lie further from one edge or both than is given, and one just inside the true gap may be missed."]}, "run_times": {"this_property": ["Our DFT code, r²SCAN single point (20 atoms, 36 k-points): 8 s on 4 vCPUs (AMD EPYC).", "Our DFT code, HSE06 single point with band energies (20 atoms, 24 k-points, bands at 4 k-points): 86 s on 16 vCPUs (AMD EPYC).", "Our DFT code, r²SCAN single point with band energies (20 atoms, 72 k-points, bands at 4 k-points): 15 s on 4 vCPUs (AMD EPYC).", "Our DFT code, r²SCAN DFPT Γ-point phonons, permittivity and Born charges with their ground state (20 atoms, 36 k-points, further k-points of its own for the field's response): 46 s on 16 vCPUs (AMD EPYC).", "pydefect, finite-size charge corrections, 19 runs: 2 to 3 s each on 4 vCPUs, summing to 41 s.", "Its runs, timed or not, include those on the perfect crystal, and the semilocal search for the defect's structures."]}}